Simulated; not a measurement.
{"formula": "Mg2SiSe4", "space_group": "Pnma", "property": "band gap", "method": {"name": "HSE06, without phonons or spin–orbit coupling, but for the values that name the coupling", "program": "dft", "known_error": "In our tests on 150 semiconductors to which it gave 1 to 4 eV, HSE06 missed the measured gap by 0.3 eV on average, and was up to about 1 eV too narrow in ionic ones."}, "values": {"band_gap_eV": 3.07, "gap_type": "direct", "valence_top_at": "Γ", "conduction_bottom_at": "Γ", "least_direct_gap_eV": 3.07, "band_gap_with_spin_orbit_eV": 3.07}, "structure": {"cell": {"a": 13.405, "b": 7.831, "c": 6.254}, "sites": [["Mg", "4a", 0, 0, 0], ["Mg", "4c", 0.2318, 0.25, 0.4939], ["Si", "4c", 0.4111, 0.25, 0.9045], ["Se", "4c", 0.0677, 0.25, 0.7431], ["Se", "4c", 0.4076, 0.25, 0.2646], ["Se", "8d", 0.1673, 0.5212, 0.2491]], "relaxed_in": "r²SCAN", "starting_structure": "a calculated one from the Materials Project"}, "ground_state": {"method": "r²SCAN", "program": "dft", "energy_above_hull_meV_per_atom": 0, "band_gap_eV": 2.62, "magnetic_order": "none"}, "notes_on_the_results": {"notes": ["Spin–orbit coupling doesn't change the gap in r²SCAN on this structure, and so is taken not to change HSE06's."]}, "run_times": {"this_property": ["HSE06 single point (28 atoms, 18 k-points): 25 s on 32 vCPUs (AMD EPYC).", "r²SCAN+SOC single point with band energies (28 atoms, 18 k-points, with a search for the band edges over many further k-points): 34 s on 16 vCPUs (AMD EPYC).", "Together these used 22 vCPU-minutes.", "Of these, the runs added for a study of the band edges with spin–orbit coupling (methods run: r²SCAN+SOC) used 9.1 vCPU-minutes.", "A calculation may also rest on runs that weren't added for it."]}}